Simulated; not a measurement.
{"formula": "Mo3Cr5", "space_group": "Cmmm", "property": "plasma frequency and Fermi velocity", "method": {"name": "r²SCAN", "program": "The DFT code and BoltzTraP2 26.3.1", "known_error": "In our tests on 28 metals, its plasma frequencies missed the measured ones by 13% in the median and were mostly too high, most of all in the magnets Fe and FeSn, at 1.7 and 2.6 times the measured."}, "notes": ["BoltzTraP2 interpolated the bands from 324 irreducible k-points. The sums over the Fermi surface are at 300 K, without spin–orbit coupling. The plasma frequency is Drude's, unscreened. All electrons are taken to have one mean free path λ, which isn't calculated. Correlations that make electrons heavier are left out.", "These are the figures of the magnetic order that is given, and can change much with that order.", "The remaining notes are on the crystal's structure and ground state.", "r²SCAN puts the magnetic metals Cr, Fe and Co too low in energy beside many of their compounds, so one that has been made can seem unstable, most of all where that element is among its competing phases.", "r²SCAN can give a metal moments that are too large, or that the real one lacks, and can choose the wrong order.", "r²SCAN's large moments on Cr made several metals' volumes over 5% too large in our tests."], "structure": {"cell": {"a": 6.013, "b": 8.513, "c": 4.253}, "sites": [["Mo", "2a", 0, 0, 0], ["Mo", "4j", 0, 0.2545, 0.5], ["Cr", "2b", 0.5, 0, 0], ["Cr", "4e", 0.25, 0.25, 0], ["Cr", "4h", 0.2496, 0, 0.5]], "relaxed_in": "r²SCAN", "starting_structure": "a calculated one from the Alexandria database"}, "values": {"plasma_frequency_eV": 4.61, "rms_fermi_velocity_1e5_m_per_s": 6.23, "resistivity_times_mean_free_path_1e-16_ohm_m2": 15.1, "lowest_plasma_frequency_eV": 4.39, "highest_plasma_frequency_eV": 4.75, "resistivity_times_mean_free_path_along_best_axis_1e-16_ohm_m2": 14.3, "resistivity_times_mean_free_path_along_worst_axis_1e-16_ohm_m2": 16.8, "spin_polarisation_of_current_percent": 5}, "ground_state": {"method": "r²SCAN", "program": "dft", "energy_above_hull_meV_per_atom": 152, "magnetic_order": "ferrimagnetic"}, "notes_on_the_results": {"notes": ["The plasma frequency is 4.75 eV along a, 4.67 along b and 4.39 along c, with a root mean square of 4.61.", "The resistivity times λ is 14.3 × 10⁻¹⁶ Ω m² along a, 14.4 along b and 16.8 along c, with a harmonic mean of 15.1.", "The mean plasma frequency is 3.34 eV for the majority spin and 3.17 eV for the minority spin, which add in squares. In these sums the two spins have 0.14 and 0.14 states per eV and atom, with root-mean-square velocities of 6.44 and 6.02 × 10⁵ m/s. With one relaxation time, the current's spin polarisation is 5%, in favour of the majority spin."]}, "run_times": {"this_property": ["r²SCAN single point with band energies, 3 runs (8 atoms, 768 k-points, spin-polarised): from 14 s (bands at 120 k-points) to 23 s (bands at 320 k-points) on 16 vCPUs (AMD EPYC), summing to 56 s.", "BoltzTraP2, band interpolation and Boltzmann transport, 2 runs (8 atoms): 11 s (15 bands, 120 irreducible k-points) and 14 s (16 bands, 324 irreducible k-points) on 4 vCPUs (AMD EPYC).", "Together these used 17 vCPU-minutes."]}}